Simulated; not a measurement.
{"formula": "BiTa7O19", "space_group": "P6_322", "property": "relaxed structure and formation energy", "method": {"name": "r²SCAN", "program": "dft", "known_error": "On oxides and halides in our tests, it missed measured formation enthalpies by 0.07 eV per atom and volumes by 1% on average. Its competing phases and elements may have used any of our builds. Put on one zero, their energies agreed within 0.13 meV per atom in nine of ten, but about one magnetic run in fifty ended in another state."}, "notes": ["A learned potential took the relaxation's first steps, and DFT finished it. No distortion of lower symmetry was looked for, except any that an order of spins or orbitals brings, so the crystal may be unstable against one.", "The values with spin–orbit coupling rest on a further run, with no atom moved. All the others leave it out. In our tests on four compounds of Pb, formation energies lay 0.12 eV per atom below measured enthalpies on average without the coupling, and 0.03 below with it.", "The hull is built from a list of measured and predicted phases of these elements, in the same method. Most of those were relaxed by a learned potential and then loosely by DFT, which in a few left the potential's cell as it was.", "In our tests the cohesive energies of 22 transition metals missed by 0.4 eV per atom on average, and a compound carries its elements' errors in proportion.", "Without spin–orbit coupling, which lowers free atoms of Tl, Pb, Bi and Po, the cohesive energy is too high.", "A label such as Ta1 counts that element's sites, in the structure's order.", "The formation energy is relative to rhombohedral Bi, bcc Ta and O₂ molecules.", "The relaxed crystal is itself among the listed phases, one from the Materials Project.", "With spin–orbit coupling a gap in r²SCAN is usually too narrow, so it needn't be nearer the real one than the gap without."], "caution": "Some of these results are doubtful; see the notes after them.", "structure": {"cell": {"a": 6.237, "c": 20.11}, "sites": [["Bi", "2c", "1/3", "2/3", 0.25], ["Ta", "2d", "1/3", "2/3", 0.75], ["Ta", "12i", 0.0026, 0.3597, 0.9059], ["O", "4f", "1/3", "2/3", 0.1125], ["O", "4f", "1/3", "2/3", 0.5907], ["O", "6g", 0.3968, 0, 0], ["O", "12i", 0.0024, 0.2459, 0.4036], ["O", "12i", 0.0478, 0.4302, 0.8065]], "relaxed_in": "r²SCAN", "before_relaxation": {"source": "a calculated one from the Materials Project", "space_group": "P6_322", "cell": {"a": 6.299, "c": 20.286}, "sites": [["Bi", "2c", "1/3", "2/3", 0.25], ["Ta", "2d", "1/3", "2/3", 0.75], ["Ta", "12i", 0.0025, 0.3588, 0.9057], ["O", "4f", "1/3", "2/3", 0.111], ["O", "4f", "1/3", "2/3", 0.5905], ["O", "6g", 0.3916, 0, 0], ["O", "12i", 0.0028, 0.2459, 0.4032], ["O", "12i", 0.0471, 0.4287, 0.8062]]}}, "values": {"formation_energy_eV_per_atom": -2.944, "energy_above_hull_meV_per_atom": 9, "cohesive_energy_eV_per_atom": 7.09, "band_gap_eV": 3.49, "gap_is_direct": false, "least_direct_gap_eV": 3.55, "density_g_per_cm3": 8.72, "volume_Å3_per_atom": 12.55, "magnetic_order": "none", "formation_energy_with_spin_orbit_eV_per_atom": -2.919, "band_gap_with_spin_orbit_eV": 3.23, "least_direct_gap_with_spin_orbit_eV": 3.23, "dimensions_of_bonding": 3, "is_polar": false, "nearest_neighbours_Å": {"Ta–O": 1.91, "Bi–O": 2.42}, "neighbours": {"Bi": "8 O (6 at 2.42 and 2 at 2.77 Å)", "Ta1": "6 O at 2.00 Å [TaO₆ octahedron, angles 79 to 101°]", "Ta2": "7 O (6 at 1.91 to 2.05 and 1 at 2.48 Å) [TaO₇ pentagonal bipyramid]", "O1": "3 Ta at 2.05 Å and 1 Bi at 2.77 Å", "O2": "3 Ta at 1.99 Å", "O3": "2 Ta at 1.91 Å (166° apart)", "O4": "3 Ta (2 at 1.98 and 1 at 2.48 Å, the nearest two 156° apart)", "O5": "2 Ta at 2.00 and 2.04 Å (134° apart) and 1 Bi at 2.42 Å"}, "shortest_distances_of_other_pairs_Å": {"Ta–Ta": 3.45, "Bi–Ta": 3.6}, "lowest_mixture_of_other_formulas": [{"formula": "Ta2O5", "space_group": "C2/c", "share_of_atoms": 0.778, "formation_energy_eV_per_atom": -3.09, "structure_is_by_analogy": true}, {"formula": "BiTaO4", "space_group": "Pnna", "share_of_atoms": 0.222, "formation_energy_eV_per_atom": -2.427, "structure_is_from": "the Materials Project"}], "energy_above_that_mixture_meV_per_atom": -1}, "measured": ["Measured on Ta7BiO19 (P-6c2): volume 12.43 Å³/atom (diffraction)."], "notes_on_the_results": {"notes": ["In a separate calculation of its elastic constants at 0 K, a strain lowered the structure's energy, so it came out mechanically unstable. These values are for it undistorted.", "Through its 8 O, Bi shares edges with 9 Ta. Through its 6 O, Ta1 shares edges with 3 Bi, and corners with 6 Ta (Ta–O–Ta 134°). Through its 7 O, Ta2 shares edges with 1 Bi and 4 Ta, and corners with 4 Ta.", "The crystal lies 9 meV per atom above another structure of this formula, a measured one (COD 1561859) in space group P-6c2. That structure has a formation energy of −2.953 eV per atom and 12.5 Å³ per atom, and is listed with 54 atoms in its primitive cell. On its own mesh of k-points, that structure's gap is 3.6 eV in r²SCAN.", "No moments survive from a start with parallel spins.", "The band gap is indirect, from K to M. The least direct gap lies at K.", "Its band edges weren't searched for again with spin–orbit coupling, so its gap with that may be too wide.", "Without spin–orbit coupling, a wide gap in r²SCAN of an oxide of Bi is typically within about 10% of the measured edge of absorption."]}, "run_times": {"relaxation_and_ground_state": ["The learned potential PET-MAD, first guess at the structure, which DFT may not use (54 atoms): 17 s on 4 vCPUs (Intel Xeon).", "r²SCAN single point, 2 runs (54 atoms): 23 s (72 k-points) and 24 s (32 k-points, spin-polarised) on 16 vCPUs (AMD EPYC).", "r²SCAN single point (54 atoms, 16 k-points): 23 s on 4 vCPUs (AMD EPYC).", "r²SCAN relaxation (54 atoms, 32 k-points, 5 steps): 25 s on 16 vCPUs (AMD EPYC).", "r²SCAN single point with band energies, 3 runs (54 atoms, 32 k-points): from 18 s (bands at 8 k-points) to 33 s (bands at 25 k-points) on 16 vCPUs (AMD EPYC), summing to 81 s.", "r²SCAN+SOC single point with band energies (54 atoms, 16 k-points, bands at 11 k-points): 82 s on 16 vCPUs (AMD EPYC).", "Together these used 65 vCPU-minutes."]}}